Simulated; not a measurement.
{"formula": "In15SnO24", "space_group": "C2", "property": "Mössbauer parameters", "of": {"nucleus": "119Sn"}, "method": {"name": "r²SCAN", "program": "dft", "known_error": "In our tests its isomer shifts missed 27 measured ones by 0.12 mm/s on average, and its splittings were typically a quarter off, and too large for tin(II)."}, "notes": ["The parameters are for atoms at rest. Velocities are for the γ ray of 23.87 keV. The splitting has the sign of eQVzz, for the excited level's tabulated quadrupole moment Q of −132 mb (Stone, IAEA, INDC(NDS)-0833, 2021).", "The isomer shift is against CaSnO₃ or SnO₂, from the density at the nucleus by a straight line that is fitted to the measured shifts of 27 sites. How well it ranks similar crystals hasn't been tested.", "Spin–orbit coupling is left out, which can move the gradients at and beside In and Sn. In our tests it moved some heavy elements' by next to nothing, and Bi's in Bi₂Se₃ by over half.", "Where the asymmetry is near 1, the signs and Vzz's axis say little."], "values": {"sites": {"Sn": {"isomer_shift_mm_per_s": 0.42, "quadrupole_splitting_mm_per_s": 0.45, "Vzz_1e21_V_per_m2": -4.92, "asymmetry": 0.81, "Vzz_axis": "at 47° to its shortest bond (to O)"}}}, "structure": {"cell": {"a": 14.371, "b": 10.167, "c": 10.181, "beta": 134.89}, "sites": [["In", "2a", 0, -0.0001, 0], ["In", "2a", 0, 0.5, 0], ["In", "2b", 0, 0.4339, 0.5], ["In", "4c", 0, 0.7164, 0.2493], ["In", "4c", 0.0017, 0.2166, 0.7517], ["In", "4c", 0.2165, 0.4681, 0.9667], ["In", "4c", 0.2173, 0.9664, 0.466], ["In", "4c", 0.2491, 0.2161, 0.2163], ["In", "4c", 0.2498, 0.7168, 0.2825], ["Sn", "2b", 0, 0.9321, 0.5], ["O", "4c", 0.0916, 0.0797, 0.486], ["O", "4c", 0.0957, 0.5868, 0.7055], ["O", "4c", 0.0957, 0.8491, 0.207], ["O", "4c", 0.098, 0.3488, 0.9885], ["O", "4c", 0.1271, 0.8645, 0.7758], ["O", "4c", 0.1319, 0.0764, 0.9785], ["O", "4c", 0.1317, 0.3537, 0.4774], ["O", "4c", 0.134, 0.5766, 0.2881], ["O", "4c", 0.1346, 0.8147, 0.5212], ["O", "4c", 0.1392, 0.6223, 0.0209], ["O", "4c", 0.1408, 0.1221, 0.2614], ["O", "4c", 0.1411, 0.3136, 0.7597]], "relaxed_in": "r²SCAN", "starting_structure": "a calculated one from the Alexandria database"}, "ground_state": {"method": "r²SCAN", "program": "dft", "energy_above_hull_meV_per_atom": 5, "magnetic_order": "none"}, "notes_on_the_results": {"notes": ["By Löwdin's projections, Sn's valence shell holds 0.87 s and 1.44 p electrons, of which the p orbital along the axis of Vzz holds 0.49 electrons, and the two across it 0.47 each on average. These counts move charge from anions to cations, so they compare only between sites with like neighbours, and to about 0.03 electron. In our tests an imbalance of under 0.2 electron followed the gradient poorly. In a few test crystals an s electron was worth about +3.6 mm/s of shift, and a p electron −0.4.", "The remaining notes are on the crystal's structure and ground state.", "The ground state's Fermi level lies about 1.7 eV above a gap of about 1.5 eV, with 1 electron between them for every 40 atoms."]}, "run_times": {"this_property": ["r²SCAN single point with electric field gradients, 2 runs (40 atoms): 34 s (105 k-points) and 43 s (192 k-points) on 16 vCPUs (AMD EPYC).", "r²SCAN single point (40 atoms, 192 k-points): 75 s on 16 vCPUs (AMD EPYC).", "Together these used 41 vCPU-minutes."]}}